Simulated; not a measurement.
{"formula": "Y3PdAl3Si2", "space_group": "P-62m", "property": "orbital make-up of the electronic states", "method": {"name": "r²SCAN, with Löwdin's projections of the states", "program": "our DFT code", "known_error": "In our tests on 61 crystals, our DFT code and VASP agreed within 0.05 eV on a centre and 1 point on a share nine times in ten, but another choice of orbitals often changes a share by 10 to 60% of itself, and typically moves a centre by 0.1 eV, or by 0.3 for an early metal's d and 0.7 for a metal's p."}, "notes": ["Our DFT code projects the states on free atoms' orbitals, made orthogonal by Löwdin's method, and our own script averages over energy, so counts and shares are approximate.", "A shell's centre is the mean energy of the middle 80% of its filled states, over all its element's atoms, and its marks are the means around their 10% and 90% points. Its count includes its share of the bonds, so a formally empty shell has one too.", "Energies are from the Fermi level, and states are counted down to −12 eV, or −17 for Y 4d, Al 3p and Si 3p. A shell may have gaps between its marks, so its centre is a mean and needn't be a level. Weight in a distant band can pull a mark far out, and the centre too.", "Densities of states are of both spins, and are converged to about 5%, except beside narrow peaks and in dips. Those at the Fermi level are averaged over about 0.1 eV, so beside a steep edge they take in its tail.", "The rest of the states lies in shells that aren't named, such as most elements' outer s, or in no orbital, as between the atoms. Most metals' empty p shells aren't projected on, so their neighbours' counts and shares take in part of that weight.", "The d shell of Y is wide enough to take in part of the neighbours' states, so its weight in the filled states and at the Fermi level can be too high."], "values": {"filled_shells": {"Y 4d": {"electrons_per_atom": 2.2, "centre_eV": -2.67, "lower_mark_eV": -7.0, "upper_mark_eV": -0.4}, "Pd 4d": {"electrons_per_atom": 9.2, "centre_eV": -4.21, "lower_mark_eV": -5.3, "upper_mark_eV": -3.0}, "Al 3p": {"electrons_per_atom": 2.2, "centre_eV": -3.53, "lower_mark_eV": -7.9, "upper_mark_eV": -1.0}, "Si 3p": {"electrons_per_atom": 3.0, "centre_eV": -3.09, "lower_mark_eV": -5.8, "upper_mark_eV": -1.5}}, "states_at_the_fermi_level_per_eV_per_atom": 0.37, "mean_states_per_eV_per_atom_in_ranges_from_the_fermi_level": {"−1.5 to 0 eV": 0.33, "−0.3 to 0 eV": 0.39, "0 to 0.3 eV": 0.38, "0 to 1.5 eV": 0.52}, "shares_at_the_fermi_level_percent": {"Y 4d": 47, "Al 3p": 22, "Si 3p": 10, "Pd 4d": 8, "the rest": 12}, "states_at_the_fermi_level_per_eV_per_atom_of_its_element": {"Y 4d": 0.53, "Pd 4d": 0.27, "Al 3p": 0.25, "Si 3p": 0.17}}, "structure": {"cell": {"a": 6.884, "c": 4.252}, "sites": [["Y", "3f", 0.4174, 0, 0], ["Pd", "1a", 0, 0, 0], ["Al", "3g", 0.7632, 0, 0.5], ["Si", "2d", "1/3", "2/3", 0.5]], "relaxed_in": "r²SCAN", "starting_structure": "a calculated one from the Open Quantum Materials Database"}, "ground_state": {"method": "r²SCAN", "program": "our DFT code", "energy_above_hull_meV_per_atom": 0, "magnetic_order": "none"}, "notes_on_the_results": {"notes": ["Within 1.5 eV of the Fermi level the density of states, per eV and atom and averaged over about 0.1 eV, is highest (0.98) at +1.25 eV. Within 1.5 eV of the Fermi level it is lowest (0.16) at −0.85 eV."]}, "run_times": {"this_property": ["Our DFT code, r²SCAN single point with density of states (9 atoms, 288 k-points, 1,936-point k-mesh for the density of states): 16 s on 16 vCPUs (AMD EPYC)."]}}